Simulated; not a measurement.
{"formula": "HfZr2Au6", "space_group": "C2/m", "property": "Mössbauer parameters", "of": {"nucleus": "197Au"}, "method": {"name": "r²SCAN", "program": "dft", "known_error": "Those of linear gold(I) were 11 to 38% too small, and those of square-planar gold(III) up to 1.9 mm/s off, most of all where the measured one is near zero."}, "notes": ["Spin–orbit coupling is left out, which can move the gradients at and beside Hf and Au. In our tests it moved some heavy elements' by next to nothing, and Bi's in Bi₂Se₃ by over half.", "The line was fitted to shifts from −1.47 to +2.45 mm/s, so one outside that range may be further off."], "values": {"sites": {"Au1": {"isomer_shift_mm_per_s": null, "quadrupole_splitting_mm_per_s": 1.0, "Vzz_1e21_V_per_m2": 8.6, "asymmetry": 0.8, "Vzz_axis": "along b"}, "Au2": {"isomer_shift_mm_per_s": null, "quadrupole_splitting_mm_per_s": -1.71, "Vzz_1e21_V_per_m2": -15.5, "asymmetry": 0.5, "Vzz_axis": "at 35° to its shortest bond (to Au)"}}}, "structure": {"cell": {"a": 5.008, "b": 15.646, "c": 4.992, "beta": 119.84}, "sites": [["Hf", "2a", 0, 0, 0], ["Zr", "4h", 0, 0.1656, 0.5], ["Au", "4i", 0.3334, 0, 0.6672], ["Au", "8j", 0.1694, 0.3357, 0.8359]], "relaxed_in": "r²SCAN", "starting_structure": "a calculated one from the Alexandria database"}, "ground_state": {"method": "r²SCAN", "program": "dft", "energy_above_hull_meV_per_atom": 47, "magnetic_order": "none"}, "notes_on_the_results": {"notes": ["The parameters are for atoms at rest. Velocities are for the γ ray of 77.3 keV. The splitting has the sign of eQVzz, for the ground level's tabulated quadrupole moment Q of +547 mb (Stone, IAEA, INDC(NDS)-0833, 2021). A site's number counts its element's sites in the structure's order.", "At Au1 the isomer shift comes out as +4.57 mm/s.", "At Au2 the isomer shift comes out as +4.32 mm/s.", "By Löwdin's projections in the DFT code, Au1's d orbitals hold 9.56 electrons, and dxy + dx²−y² − (dxz + dyz)/2 − dz² is −0.03, with z along the axis of Vzz; Au2's d orbitals hold 9.57 electrons, and dxy + dx²−y² − (dxz + dyz)/2 − dz² is +0.04, with z along the axis of Vzz. These counts move charge from anions to cations, so they compare only between sites with like neighbours, and to about 0.03 electron. A positive imbalance makes Vzz more positive, but uneven p orbitals, which aren't counted, often outweigh it.", "The isomer shift is against a source in Pt, from the density at the nucleus by a straight line that is fitted to the measured shifts of 12 sites. It misses those by nearly a fifth of their range, so the shift isn't given as a value."]}, "run_times": {"this_property": ["r²SCAN single point with electric field gradients (9 atoms, 2,560 k-points): 2.4 min on 16 vCPUs (Intel Xeon).", "r²SCAN single point with electric field gradients on a coarser k-mesh as a check (9 atoms, 1,232 k-points): 38 s on 16 vCPUs (Intel Xeon).", "r²SCAN single point (9 atoms, 600 k-points): 19 s on 16 vCPUs (AMD EPYC).", "Together these used 54 vCPU-minutes."]}}